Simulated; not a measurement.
{"formula": "CoSb3", "space_group": "Im-3", "property": "the optical frequencies, with the atoms that move in each", "method": {"name": "lattice dynamics at Γ, starting from the crystal as relaxed in RPBE", "program": "our DFT code", "run_in": "RPBE", "as_run": ["Our DFT code calculated the vibrations at Γ by perturbation theory in RPBE, for the relaxed crystal."], "in_general": "The harmonic frequencies at the zone centre of the primitive cell are calculated in the ground state's own method and magnetic order, for a metal or an insulator. They leave out the longitudinal shift, anharmonicity and the rest of the zone, so they can't show that a crystal is stable. Against 15 or more crystals' measurements, r²SCAN's and HSE06's highest frequency was typically 2 or 3% off, more if soft. Our DFT code gives the force constants, or VASP the forces on displaced atoms, from which our own scripts take them. The scripts impose the crystal's symmetry and the acoustic sum rule, and find the modes."}, "notes": ["Our DFT code calculated the vibrations at Γ by perturbation theory in RPBE, for the relaxed crystal."], "structure": {"cell": {"a": 9.187}, "sites": [["Co", "8c", 0.25, 0.25, 0.25], ["Sb", "24g", 0, 0.159, 0.334]], "relaxed_in": "RPBE", "starting_structure": "a measured one from the Crystallography Open Database"}, "values": {"lowest_optical_vibration_at_Γ_in_cm⁻¹": 75, "highest_vibration_at_Γ_without_the_longitudinal_shift_in_cm⁻¹": 249}, "notes_on_the_results": {"notes": ["Optical vibrations at Γ in cm⁻¹, each with the element that has the largest share of its kinetic energy: 75 (×3, 98% Sb), 79 (×3, 100% Sb), 102 (×3, 100% Sb), 107 (80% Sb), 111 (×3, 90% Sb), 124 (×2, 80% Sb), 125 (×2, 100% Sb), 134 (×3, 96% Sb), 139 (100% Sb), 141 (×3, 100% Sb), 163 (×3, 90% Sb), 166 (100% Sb), 168 (×3, 100% Sb), 171 (×2, 100% Sb), 225 (×3, 87% Co), 230 (80% Co), 235 (×3, 89% Co), 242 (×2, 80% Co), 249 (×3, 85% Co). In a polar crystal these are the transverse frequencies.", "Each element's frequency in cm⁻¹, if one of its atoms moved in every primitive cell, all in step, with the other atoms held, as a root mean square over sites and directions: Co 223 and Sb 133. The root mean square of all the frequencies at Γ, with the three acoustic ones as zero, is 160 cm⁻¹."]}, "run_times": {"this_calculation": ["Our DFT code, RPBE DFPT Γ-point phonons with their ground state (16 atoms, 5×5×5 k-mesh): 6.0 min on 16 vCPUs (AMD EPYC)."]}}